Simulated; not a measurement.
{"film": "amorphous InGaZnO₄ of low density (4.75 g/cm³)", "defect": "none", "method": "Plane-wave PAW DFT in VASP 6.6.1, with the potentials In_d, Ga_d_GW, Zn, O and H, at 450 eV, in a periodic amorphous cell of about 72 metal atoms, made self-consistent at the one k-point (¼, ¼, ¼). Each run begins with a rough one in PBEsol, which in a charged cell gives a BRMIX warning, as it starts from neutral atoms. Every run is a single point at a structure that r²SCAN relaxed in our DFT code, in a cell that a learned potential had quenched. r²SCAN and LAK are meta-GGAs, and HSE06 is a screened hybrid. A quadrupole coupling, as NMR sees it, is C_Q = eQV_zz/h, where V_zz is the largest principal value in size of the electric field gradient at the nucleus, with the atoms at rest and no spin. η is that tensor's asymmetry, from 0 to 1, and near 1 the sign of C_Q means little. Q is 2.85783 for ²H, −25.58 for ¹⁷O, 772 for ¹¹⁵In, 107 for ⁷¹Ga and 122 for ⁶⁷Zn, in mb (Pyykkö, Mol. Phys. 116, 1328, 2018), the last good to 8%. The cores are frozen, so their polarisation is left out. Semicore r²SCAN frees the s and p shells under the metals' d shells, with their _sv_GW potentials at 520 eV. In, Ga and Zn count as bonded to O within 2.65, 2.35 and 2.5 Å, and to H within 2.45, 2.2 and 2.25, and H to O within 1.3.", "film's_making": "The film is modelled by 8 cubic, periodic and stoichiometric cells of 168 atoms, with no surface and no hydrogen of their own. A learned potential cooled each from a melt, at 10 K/ps from 1,900 to 700 K, in a swollen box that it then released, which left it less dense, with wider voids. r²SCAN relaxed the cells to zero pressure, though a cube keeps a shear stress of about 1 GPa, and aged them: it put a vacancy (neutral, and +2) or a proton at each O, or a hydride beside each metal atom, relaxed, undid that and relaxed again, and kept any form that was over 0.04 eV lower with no O–O or metal–metal bond. A wider search can still find lower ones. A sputtered or ALD film isn't made so, and its structure may differ.", "known_errors": "Against PySCF's r²SCAN with all electrons in 11 small molecules, the gradients at In, Ga and Zn were on average 10 to 12% too small with the usual potentials, and 2 to 4% with semicore ones, which free the next s and p shells. With either they were about 4% too small at O, and 3% too large at H. In four cells of amorphous InGaZnO₄, semicore potentials raised In's by 10%, Ga's by 9% and Zn's by 4%. No value here is corrected for that. In five defects' cells with the usual potentials, a cutoff of 600 eV or four k-points moved an element's in r²SCAN by under 1% on average. No larger cell was tried, and no second code has repeated a film.", "lab_check": "Against seven measured couplings of Zn, Ga and O in crystalline oxides and hydroxides, r²SCAN's median miss was 20%, which misses our bar of 15%, LAK's 20% and HSE06's 18%. r²SCAN's were 20 to 26% too small at three Ga, 43% at the one Zn, and up to 17% too large at three O. With semicore potentials, which we tried afterwards, its median miss was 18%. We found none at In or H, or in a film.", "series": "Quadrupole couplings: perfect cells of amorphous InGaZnO₄ of low density (4.75 g/cm³)", "cell": {"name": "cell 2", "atoms": "In24 Ga24 Zn24 O96", "side_Å": 13.91, "film's_density_g/cm³": 4.75}, "¹¹⁵In": {"columns": "the atom (and its neighbours), its shortest and longest bonds in Å, C_Q in MHz in r²SCAN, LAK, HSE06 and semicore r²SCAN, and η in r²SCAN", "rows": ["0 (5 O) 2.01 2.35 -190 -188 -203 -198 0.33", "1 (4 O) 2.01 2.10 -115 -112 -121 -132 0.31", "2 (4 O) 2.05 2.07 126 122 133 136 0.84", "3 (5 O) 2.10 2.15 160 157 170 174 0.62", "4 (5 O) 2.03 2.20 -276 -274 -290 -293 0.24", "5 (5 O) 1.99 2.41 -324 -320 -347 -346 0.39", "6 (4 O) 2.01 2.07 258 253 274 283 0.70", "7 (5 O) 2.03 2.23 411 403 433 452 0.36", "8 (5 O) 2.10 2.14 171 168 182 192 0.85", "9 (5 O) 2.09 2.31 -149 -145 -158 -170 0.45", "10 (5 O) 2.09 2.22 -119 -117 -125 -129 0.38", "11 (5 O) 2.07 2.23 197 192 209 227 0.92", "12 (6 O) 2.09 2.42 -282 -280 -298 -304 0.32", "13 (6 O) 2.09 2.48 -214 -211 -227 -221 0.82", "14 (6 O) 2.11 2.30 212 211 221 234 0.45", "15 (5 O) 2.09 2.22 178 175 185 195 0.75", "16 (5 O) 2.06 2.23 -163 -160 -172 -180 0.75", "17 (5 O) 2.04 2.38 -188 -188 -199 -211 0.53", "18 (6 O) 2.08 2.39 296 294 311 314 0.91", "19 (5 O) 2.04 2.28 -317 -315 -336 -341 0.76", "20 (4 O) 2.02 2.10 -267 -263 -286 -292 0.26", "21 (6 O) 2.10 2.65 301 299 317 324 0.46", "22 (5 O) 2.05 2.37 137 134 143 130 0.43", "23 (5 O) 2.09 2.24 71 69 75 90 0.65"], "mean_size_of_C_Q_MHz": {"all": {"r²SCAN": 213, "LAK": 211, "HSE06": 226, "semicore r²SCAN": 232}, "the 4 with 4 O": {"r²SCAN": 192, "LAK": 188, "HSE06": 204, "semicore r²SCAN": 211}, "the 15 with 5 O": {"r²SCAN": 203, "LAK": 200, "HSE06": 215, "semicore r²SCAN": 222}, "the 5 with 6 O": {"r²SCAN": 261, "LAK": 259, "HSE06": 275, "semicore r²SCAN": 279}}}, "⁷¹Ga": {"columns": "the atom (and its neighbours), its shortest and longest bonds in Å, C_Q in MHz in r²SCAN, LAK, HSE06 and semicore r²SCAN, and η in r²SCAN", "rows": ["24 (4 O) 1.80 1.93 24.6 24.8 25.7 26.9 0.67", "25 (4 O) 1.84 1.93 35.1 35.2 36.1 38.4 0.18", "26 (4 O) 1.81 1.91 -13.7 -13.7 -14.3 -14.5 0.82", "27 (4 O) 1.80 1.91 -19.9 -19.9 -20.9 -21.7 0.79", "28 (4 O) 1.81 1.87 15.4 15.4 15.9 16.7 0.37", "29 (4 O) 1.82 1.87 23.6 23.4 24.4 25.4 0.43", "30 (4 O) 1.82 2.02 27.5 28.0 28.6 29.7 0.38", "31 (4 O) 1.82 1.89 16.4 16.2 16.8 17.5 0.74", "32 (4 O) 1.82 1.88 12.5 12.5 13.1 13.4 0.45", "33 (4 O) 1.81 1.90 16.3 16.4 17.0 17.3 0.55", "34 (4 O) 1.84 1.90 15.0 14.9 15.6 16.5 0.45", "35 (4 O) 1.82 1.86 -16.3 -16.4 -17.3 -17.9 0.50", "36 (4 O) 1.83 1.89 15.6 15.7 16.1 17.2 0.90", "37 (4 O) 1.82 1.85 10.8 10.7 11.3 11.2 0.55", "38 (4 O) 1.80 1.90 20.0 20.1 20.9 22.0 0.69", "39 (4 O) 1.83 1.93 23.7 23.7 24.5 26.1 0.50", "40 (4 O) 1.82 1.88 13.3 13.3 13.9 14.1 0.66", "41 (4 O) 1.81 1.88 -17.7 -17.8 -18.5 -19.2 0.71", "42 (4 O) 1.82 1.98 26.9 26.9 27.8 28.9 0.25", "43 (4 O) 1.82 1.88 -8.9 -9.0 -9.3 -9.9 0.03", "44 (4 O) 1.83 1.85 -11.3 -11.2 -11.8 -12.2 0.79", "45 (4 O) 1.81 1.99 26.8 26.8 27.9 29.1 0.42", "46 (4 O) 1.80 1.94 -19.3 -19.3 -20.0 -20.9 0.74", "47 (4 O) 1.81 1.91 17.8 17.9 18.6 19.3 0.72"], "mean_size_of_C_Q_MHz": {"all": {"r²SCAN": 18.7, "LAK": 18.7, "HSE06": 19.4, "semicore r²SCAN": 20.2}}}, "⁶⁷Zn": {"columns": "the atom (and its neighbours), its shortest and longest bonds in Å, C_Q in MHz in r²SCAN, LAK, HSE06 and semicore r²SCAN, and η in r²SCAN", "rows": ["48 (4 O) 1.90 2.10 34.1 34.6 34.5 34.6 0.89", "49 (4 O) 1.90 2.17 24.0 24.5 24.6 24.1 0.51", "50 (5 O) 1.90 2.37 15.9 16.2 16.3 15.9 0.42", "51 (4 O) 1.90 2.21 37.0 37.7 37.7 37.7 0.34", "52 (4 O) 1.91 2.11 35.0 35.4 35.2 37.1 0.72", "53 (4 O) 1.91 2.15 43.9 44.7 44.5 45.8 0.62", "54 (4 O) 1.90 2.09 22.6 23.0 23.0 23.3 0.78", "55 (4 O) 1.96 2.10 -18.0 -18.3 -18.8 -19.6 0.73", "56 (3 O) 1.87 1.91 55.8 56.6 56.0 58.4 0.07", "57 (3 O) 1.86 1.90 52.7 53.6 53.4 54.4 0.21", "58 (4 O) 1.90 2.03 19.7 20.0 20.3 20.0 0.71", "59 (4 O) 1.91 2.02 -21.0 -21.0 -22.1 -22.1 0.70", "60 (4 O) 1.89 2.03 -19.2 -19.3 -20.1 -19.7 0.94", "61 (4 O) 1.91 2.09 13.9 14.3 14.7 14.0 0.69", "62 (4 O) 1.87 2.10 19.3 19.7 20.1 18.6 0.88", "63 (4 O) 1.91 2.05 -18.4 -18.6 -19.3 -19.0 0.15", "64 (4 O) 1.87 2.18 31.5 31.7 32.0 32.6 0.86", "65 (3 O) 1.89 1.96 50.0 50.8 50.7 52.2 0.46", "66 (4 O) 1.90 2.02 22.0 22.4 22.3 23.1 0.37", "67 (3 O) 1.83 2.01 51.0 51.6 51.8 53.7 0.59", "68 (4 O) 1.95 2.04 -19.0 -19.2 -19.9 -18.9 0.63", "69 (4 O) 1.91 2.13 23.2 23.5 23.9 23.5 0.85", "70 (4 O) 1.92 2.05 19.0 19.2 19.3 19.8 0.67", "71 (5 O) 1.88 2.46 -28.3 -28.7 -29.5 -29.0 0.47"], "mean_size_of_C_Q_MHz": {"all": {"r²SCAN": 28.9, "LAK": 29.4, "HSE06": 29.6, "semicore r²SCAN": 29.9}, "the 4 with 3 O": {"r²SCAN": 52.4, "LAK": 53.2, "HSE06": 53.0, "semicore r²SCAN": 54.7}, "the 18 with 4 O": {"r²SCAN": 24.5, "LAK": 24.8, "HSE06": 25.1, "semicore r²SCAN": 25.2}}}, "¹⁷O": {"columns": "the atom (and its neighbours), its shortest and longest bonds in Å, C_Q in MHz in r²SCAN, LAK, HSE06 and semicore r²SCAN, and η in r²SCAN", "rows": ["72 (InGaZn) 1.82 2.04 5.57 5.02 5.80 5.55 0.17", "73 (In3) 2.07 2.14 -3.73 -3.35 4.01 -3.72 0.99", "74 (InGaZn) 1.87 2.09 5.13 4.83 5.25 5.13 0.09", "75 (Ga2Zn) 1.85 1.91 5.53 5.13 5.68 5.54 0.47", "76 (In3) 2.09 2.11 4.20 3.85 4.47 4.18 0.39", "77 (In4) 2.12 2.38 2.52 2.35 2.64 2.48 0.44", "78 (In3) 2.07 2.11 4.87 4.38 5.13 4.86 0.36", "79 (InZn2) 1.91 2.09 5.16 4.84 5.33 5.15 0.18", "80 (InGa2) 1.89 2.15 4.02 3.83 4.09 4.03 0.69", "81 (Ga2Zn) 1.85 2.11 5.20 4.86 5.34 5.21 0.65", "82 (InZn2) 1.87 1.99 5.74 5.13 5.95 5.73 0.92", "83 (InGaZn) 1.83 2.09 4.90 4.55 5.09 4.91 0.42", "84 (InGaZn) 1.85 2.06 4.37 4.07 4.52 4.37 0.65", "85 (InGaZn) 1.83 2.10 3.22 3.00 3.30 3.22 0.75", "86 (InGaZn) 1.82 2.13 5.26 4.87 5.48 5.26 0.50", "87 (In2Zn2) 2.00 2.24 3.45 3.19 3.60 3.43 0.94", "88 (InGaZn2) 1.88 2.42 2.66 2.42 2.69 2.64 0.74", "89 (In2GaZn) 1.83 2.28 4.18 3.97 4.32 4.19 0.94", "90 (GaZn2) 1.80 1.96 4.44 4.14 4.59 4.45 0.78", "91 (InGa2) 1.81 2.39 5.43 5.09 5.64 5.45 0.66", "92 (InGaZn) 1.87 2.07 5.46 5.06 5.65 5.46 0.78", "93 (Ga2Zn) 1.84 2.04 5.42 5.10 5.49 5.42 0.33", "94 (InZn3) 1.90 2.15 1.40 1.18 1.49 1.39 0.54", "95 (Ga2Zn) 1.82 2.14 -5.43 -5.12 -5.65 -5.45 0.61", "96 (InGaZn) 1.80 2.10 3.44 3.21 3.56 3.44 0.89", "97 (In2Zn) 1.90 2.03 5.43 4.92 5.66 5.42 0.51", "98 (In2Ga) 1.86 2.09 4.35 3.94 4.54 4.33 0.37", "99 (Ga3) 1.85 1.93 5.19 4.94 5.31 5.21 0.77", "100 (InGaZn2) 1.90 2.48 2.98 2.84 3.08 2.97 0.71", "101 (InZn3) 1.90 2.13 2.94 2.82 3.03 2.93 0.36", "102 (Ga2Zn) 1.82 2.01 5.87 5.42 6.04 5.87 0.63", "103 (In2Ga) 1.84 2.15 5.76 5.21 6.03 5.75 0.40", "104 (GaZn2) 1.86 1.96 4.50 4.32 4.60 4.51 0.42", "105 (In2Ga) 1.82 2.22 -3.47 -3.25 -3.57 -3.47 0.97", "106 (In2Ga) 1.82 2.22 5.41 4.95 5.62 5.43 0.53", "107 (InZn2) 1.83 2.03 5.29 4.85 5.52 5.29 0.36", "108 (In2GaZn) 1.88 2.31 -2.39 -2.23 -2.51 -2.41 0.80", "109 (InGaZn) 1.86 2.05 4.64 4.28 4.75 4.64 0.66", "110 (In2Ga) 1.83 2.14 4.93 4.50 5.17 4.90 0.35", "111 (In2Ga) 1.82 2.16 5.24 4.77 5.49 5.24 0.66", "112 (Ga2Zn) 1.82 2.01 4.24 3.99 4.33 4.22 0.63", "113 (In2Zn) 1.89 2.10 2.97 2.69 3.11 2.97 0.62", "114 (In2Zn2) 1.98 2.20 -2.47 -2.34 -2.59 -2.46 0.45", "115 (InGaZn) 1.83 2.04 5.31 4.93 5.49 5.30 0.28", "116 (InGaZn2) 1.90 2.23 1.97 1.79 2.06 1.98 0.87", "117 (InGaZn) 1.85 2.16 4.93 4.62 5.07 4.92 0.33", "118 (In2Ga) 1.84 2.41 -4.71 -4.43 -4.83 -4.70 0.88", "119 (InGaZn2) 1.89 2.26 -3.14 -2.98 -3.27 -3.15 0.04", "120 (InGaZn2) 1.91 2.14 -1.35 -1.30 -1.46 -1.36 0.97", "121 (In2Zn2) 2.10 2.37 -2.05 -1.97 -2.15 -2.04 0.43", "122 (InGaZn) 1.82 2.11 5.57 5.11 5.80 5.55 0.62", "123 (In2Ga) 1.84 2.08 4.74 4.24 5.02 4.74 0.27", "124 (In2GaZn) 1.90 2.30 -1.05 -0.92 -1.16 -1.05 0.36", "125 (InGa2) 1.86 2.28 6.33 5.88 6.53 6.35 0.10", "126 (In2Zn2) 1.97 2.23 4.31 3.84 4.60 4.31 0.29", "127 (InGa2) 1.86 2.23 4.12 3.86 4.29 4.14 0.13", "128 (In2GaZn) 1.87 2.30 -2.33 -2.12 -2.40 -2.32 0.82", "129 (InGaZn) 1.84 2.09 -3.44 -3.20 -3.66 -3.42 0.63", "130 (In2Ga) 1.81 2.37 -4.24 -3.95 -4.38 -4.21 0.86", "131 (InGa2) 1.81 2.22 5.42 5.02 5.63 5.44 0.56", "132 (InGaZn) 1.85 2.11 5.20 4.76 5.41 5.20 0.22", "133 (Ga2Zn) 1.82 1.95 5.32 4.81 5.49 5.32 0.54", "134 (Zn4) 1.95 2.03 3.13 2.87 3.22 3.12 0.52", "135 (GaZn2) 1.80 2.10 4.53 4.21 4.63 4.51 0.71", "136 (In2Ga) 1.84 2.14 4.25 4.00 4.41 4.24 0.56", "137 (InGa2) 1.84 2.28 4.49 4.23 4.58 4.50 0.83", "138 (In2Zn2) 1.92 2.46 3.66 3.40 3.82 3.68 0.31", "139 (InZn3) 1.97 2.12 -2.26 -2.11 -2.44 -2.26 0.68", "140 (In2Ga) 1.81 2.20 4.41 3.99 4.64 4.41 0.79", "141 (InGa2) 1.85 2.24 -4.90 -4.63 -5.06 -4.93 0.59", "142 (In3Zn) 2.09 2.23 3.10 2.92 3.29 3.09 0.23", "143 (In2Ga) 1.88 2.20 5.11 4.72 5.35 5.12 0.48", "144 (Ga3Zn) 1.93 2.10 -1.60 -1.49 -1.71 -1.60 0.91", "145 (GaZn2) 1.83 1.92 5.04 4.78 5.10 5.04 0.06", "146 (In3) 2.02 2.13 5.96 5.38 6.26 5.95 0.78", "147 (InGa2) 1.86 2.16 5.04 4.63 5.24 5.02 0.48", "148 (InGaZn) 1.84 2.09 4.38 3.90 4.66 4.39 0.46", "149 (In3) 2.03 2.13 5.89 5.50 6.10 5.84 0.22", "150 (Ga2Zn) 1.81 1.88 6.25 5.83 6.44 6.26 0.28", "151 (InZn2) 1.85 2.08 5.76 5.24 5.98 5.77 0.37", "152 (InZn2) 1.87 2.05 6.26 5.73 6.45 6.25 0.27", "153 (InGaZn) 1.80 2.11 4.17 3.78 4.40 4.18 0.91", "154 (InGaZn) 1.82 2.13 5.40 4.97 5.60 5.40 0.47", "155 (In2Ga) 1.82 2.15 4.86 4.63 5.06 4.86 0.33", "156 (InGa2) 1.84 2.11 4.86 4.43 5.10 4.86 0.30", "157 (InZn2) 1.90 2.01 4.02 3.66 4.22 4.01 0.61", "158 (Ga2Zn) 1.89 1.98 -4.43 -4.29 -4.57 -4.44 0.82", "159 (InGa2) 1.84 2.18 4.07 3.81 4.26 4.10 0.73", "160 (InGa2) 1.83 2.12 4.93 4.68 5.07 4.93 0.78", "161 (GaZn3) 1.86 2.05 1.70 1.55 1.79 1.71 0.49", "162 (In2Ga) 1.82 2.13 4.55 4.15 4.81 4.56 0.63", "163 (In2Ga) 1.91 2.14 4.20 3.87 4.29 4.20 0.62", "164 (InZn2) 1.88 2.01 5.12 4.60 5.33 5.12 0.47", "165 (Ga2Zn) 1.83 2.03 5.42 4.96 5.62 5.41 0.58", "166 (In3Ga) 1.91 2.65 4.31 3.99 4.48 4.30 0.44", "167 (InGaZn) 1.81 2.09 5.61 5.25 5.73 5.60 0.19"], "mean_size_of_C_Q_MHz": {"all": {"r²SCAN": 4.35, "LAK": 4.03, "HSE06": 4.52, "semicore r²SCAN": 4.35}, "the 73 with 3 metals": {"r²SCAN": 4.89, "LAK": 4.52, "HSE06": 5.07, "semicore r²SCAN": 4.89}, "the 23 with 4 metals": {"r²SCAN": 2.65, "LAK": 2.46, "HSE06": 2.77, "semicore r²SCAN": 2.65}}}, "run_times": ["r²SCAN ground state, with core levels and field gradients, in VASP (168 atoms): 542 s on 16 vCPUs (Intel Xeon).", "LAK ground state, with core levels and field gradients, in VASP (168 atoms): 690 s on 16 vCPUs (Intel Xeon).", "HSE06 ground state, with core levels and field gradients, in VASP (168 atoms): 3,609 s on 16 vCPUs (AMD EPYC).", "semicore r²SCAN ground state, with core levels and field gradients, in VASP (168 atoms): 3,341 s on 16 vCPUs (AMD EPYC)."]}